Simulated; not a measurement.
{"formula": "BaF2", "space_group": "Fm-3m", "property": "the elastic constants, and the bulk, shear and Young's moduli", "method": {"name": "small strains, starting from the crystal as relaxed in PBEsol", "program": "our DFT code", "run_in": "PBEsol", "as_run": ["Our DFT code strained the relaxed crystal, in PBEsol."], "in_general": "The cell is strained slightly along each independent direction, its atoms are relaxed, and the elastic constants are read from the stresses, in the ground state's own method and magnetic order. The moduli are Hill's means for a dense polycrystal at 0 K. They say how a perfect crystal gives at first, and nothing of when it yields or breaks. Our DFT code, VASP or ABINIT gives the forces and stresses, and our own scripts fit the constants to them. Outside our DFT code they also relax the atoms, and they correct VASP's stress for its cutoff."}, "notes": ["Our DFT code strained the relaxed crystal, in PBEsol."], "values": {"bulk_modulus_in_GPa": 62, "shear_modulus_in_GPa": 26, "Young's_modulus_in_GPa": 68}, "structure": {"cell": {"a": 6.137}, "sites": [["Ba", "4a", 0, 0, 0], ["F", "8c", 0.25, 0.25, 0.25]], "relaxed_in": "PBEsol", "starting_structure": "a measured one from the Crystallography Open Database"}, "notes_on_the_results": {"notes": ["Elastic constants in GPa (atoms relaxed under strains of about 1%): C₁₁ = 96.0, C₁₂ = 44.7, C₄₄ = 26.1.", "A polycrystal, by Hill's mean: bulk modulus 61.8 GPa, shear modulus 25.9 GPa, Young's modulus 68.2 GPa, Poisson's ratio 0.32."]}, "run_times": {"this_calculation": ["Our DFT code, PBEsol relaxation in a fixed cell for the elastic constants, 2 runs (3 atoms, 7×7×7 k-mesh, 3 steps): 2 s each on 4 vCPUs (AMD EPYC)."]}}